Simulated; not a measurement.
{"subject": "Diffusion of one Ni adatom at an A step (with a square microfacet) of Co(0001)", "series": ["Adatoms at an A step (with a square microfacet) of Co(0001), in which the adatom changes", "Ni adatoms at an A step (with a square microfacet) of metals' close-packed faces, in which the substrate's metal changes"], "substrate": "The cell has Co₁₀₈ and one adatom, in 7.55 × 17.90 Å at 90°, and is 24.5 Å high. It was cut from the hcp crystal (a = 2.516 Å in RPBE, and r²SCAN+rVV10's c/a of 1.626), with close-packed rows along x, and its lowest 54 atoms are held. The slab is the vicinal (1 0 -1 8) face, whose straight steps have no kinks and lie only four or five rows apart. In RPBE the slab's moments of over 0.3 μB are all parallel. The clean slab was relaxed in each semilocal method, also from one random shake, which found nothing lower by over 0.02 eV. No other reconstruction was tried, whatever the real face does.", "method": {"RPBE": "Plane-wave PAW in the DFT code, with a cutoff of 420 eV (the middle of a smooth one), 4 × 2 k-points shifted off Γ, Gaussian smearing of 0.15 eV extrapolated to zero, and a dipole correction. Spin is collinear, with a free moment. Each site and saddle is converged to 0.03 eV/Å on DFT's own forces, and each saddle's DFT curvature along its path is negative or nearly zero, unless a doubt says otherwise. Forces had an SCF tolerance of 1e-6 eV an atom, which is looser than the default. Each energy had the default, and the program's search for lower electronic states. In a magnetic slab that search keeps the order of the slab's moments.", "r²SCAN+rVV10": "Converged in the same way at its own lattice constant (-2.1%), with a cutoff of 510 eV. Its points began at RPBE's, and it had no search of its own for other sites or paths.", "search": "The learned potential PET-OMat-S v1.0.0, corrected to this case's 36 RPBE points, proposed the structures. From 16 unlike places it found 5 sites and traced 4 paths between sites, and 2 exchanges with one surface atom, of which DFT followed the lowest if it came within about 0.6 eV of the hops. Every energy here is DFT's, but which sites a saddle joins, and the stability of each point in other directions, rest on that corrected potential.", "left_out": "The energies have no zero-point or thermal part, and no spin–orbit coupling. The cell is neutral, and the surface has no defects but those named."}, "known_errors": ["Against 5 measured barriers along steps, r²SCAN+rVV10's median error is 35% (0.27 eV), and against 10 measured Ehrlich–Schwoebel barriers it is 0.15 eV (120% of their mean size), with 0.68 eV the worst. PBEsol's are 39% and 136%, and RPBE's 30% and 98%. Always guessing the median measured value would err by 18% and 0.05 eV (44%), so both miss our marks. It was noticed afterwards that one measured descent probably counts from a trap at the step's brink. Counted so, r²SCAN+rVV10's median error falls to 0.10 eV (85%), which still misses. Real steps have kinks, at which descent can be easier. On flat faces, mostly of metals, r²SCAN+rVV10's barriers have a median error of 26% against 87 measurements, which misses our mark of 20%.", "Against 26 measured adsorption energies of metal atoms, nearly all on metals, r²SCAN+rVV10's median error is 26% (0.53 eV; always guessing the measured median gives 15%), and it binds too strongly in 21. That misses our mark of 10%.", "A harder search from other starts, begun on another potential, was made for 7 random cases of this sort (1 slower one had not ended, and may do worse). It changed none of 27 barriers by over 0.03 eV, and 1 more had a value in only one of the searches. Rearranged structures are only met by chance, and it met one over 0.1 eV below the usual search's lowest in none of those cases.", "In 4 random cases at steps, one more layer with a finer k-mesh and more vacuum changed barriers by a mean of 0.02 eV (4% of their mean size) and at most 0.05 eV, and adsorption energies by a mean of 0.01 eV (1% or less of their mean size) and at most 0.01 eV. It changed one case's Ehrlich–Schwoebel barriers by more, from +0.09 to -0.06 eV by a hop, and from -0.07 to -0.16 by exchange. Wider terraces weren't tried. "], "meanings": "An adsorption energy is from the clean slab and the free atom, and is negative where the atom binds. The terrace's hop runs along the step, between the first and second rows behind the edge's own. A barrier for descending counts from the lowest site at the brink, or from the terrace's if the brink has none. An Ehrlich–Schwoebel barrier is the descent's saddle less that of the terrace's hop. In an exchange the adatom takes the place of an atom of the edge, and pushes it out to the step's foot. Exchange on the terrace and along the foot isn't covered, though on some (100) faces it is the terrace's easier move.", "energies_eV": {"barrier for hopping on the terrace": {"RPBE": 0.149, "r²SCAN+rVV10": 0.087}, "barrier for hopping along the step's foot": {"RPBE": 0.439, "r²SCAN+rVV10": 0.409}, "barrier for descending by a hop": {"RPBE": 0.616, "r²SCAN+rVV10": 0.702}, "Ehrlich–Schwoebel barrier, by a hop": {"RPBE": 0.448, "r²SCAN+rVV10": 0.705}, "barrier for descending by exchange": {"RPBE": 0.433, "r²SCAN+rVV10": 0.169}, "Ehrlich–Schwoebel barrier, by exchange": {"RPBE": 0.265, "r²SCAN+rVV10": 0.172}, "energy at the step's foot, from the terrace": {"RPBE": -0.742, "r²SCAN+rVV10": -0.77}, "adsorption energy at the step's foot": {"RPBE": -4.038, "r²SCAN+rVV10": -4.583}}, "rates_per_second": {"about": "At 25, 100, 250 and 400 °C, for crossing one copy of that saddle from the site that its barrier counts from, by transition-state theory with no tunnelling or recrossing. Every method takes RPBE's prefactors, which treat the adatom alone, on a held slab, as a quantum harmonic oscillator. The prefactors haven't been checked against measurements, and an error of 0.1 eV in a barrier changes a rate 49-fold at 25 °C and 5.6-fold at 400 °C.", "hopping on the terrace": {"prefactor": "2.6e12, 2.6e12, 2.6e12, 2.6e12 (from vibrations of 3.0, 3.1 and 6.4 THz at the site, and 3.6 and 6.3 THz across the saddle)", "RPBE": "7.9e9, 2.5e10, 9.5e10, 2.0e11", "r²SCAN+rVV10": "8.8e10, 1.7e11, 3.8e11, 5.8e11"}, "hopping along the step's foot": {"prefactor": "4.2e12, 4.2e12, 4.2e12, 4.2e12 (from vibrations of 3.7, 4.3 and 5.7 THz at the site, and 3.5 and 6.1 THz across the saddle)", "RPBE": "1.6e5, 5.0e6, 2.5e8, 2.2e9", "r²SCAN+rVV10": "5.2e5, 1.3e7, 4.8e8, 3.6e9"}, "descending by a hop": {"prefactor": "2.9e12, 2.9e12, 2.9e12, 2.9e12 (from vibrations of 3.1, 3.3 and 6.4 THz at the site, and 3.5 and 6.3 THz across the saddle)", "RPBE": "1.1e2, 1.4e4, 3.4e6, 7.1e7", "r²SCAN+rVV10": "4.0e0, 9.6e2, 5.0e5, 1.6e7"}, "descending by exchange": {"prefactor": "2.6e12, 2.6e12, 2.6e12, 2.6e12 (assumed to be that for hopping on the terrace, so these rates may be tenfold off or more)", "note": "The barrier is under 3 kT from 400 °C in r²SCAN+rVV10. The motion is then no longer by separate hops, and the rate is only a scale.", "RPBE": "1.3e5, 3.7e6, 1.8e8, 1.5e9", "r²SCAN+rVV10": "3.6e9, 1.4e10, 6.1e10, 1.4e11"}}, "sites_and_saddles_in_RPBE": {"terrace site": {"nearest_neighbours_A": "2 Co at 2.31, 1 Co at 2.32", "distance_beyond_the_edge's_row_A": -2.82, "height_over_the_edge's_row_A": 1.85, "most_displaced_atom_of_the_slab": "Co, by 0.06 Å", "adatom's_Bader_charge_e": -0.06, "adatom's_Hirshfeld_moment_muB_along_the_top_layer's": 0.96, "change_in_the_work_function_eV": -0.21, "atoms_around_the_adatom_A": "Ni 0.00 0.00 0.00; Co 1.30 1.10 -1.57; Co -1.31 1.09 -1.57; Co -0.01 -1.09 -2.05; Co -0.01 3.15 -1.14; Co 2.51 -1.04 -2.05; Co -2.52 -1.03 -2.05; Co -0.01 0.82 -3.66"}, "saddle on the terrace": {"energy_over_the_terrace_site_eV": 0.149, "nearest_neighbours_A": "2 Co at 2.27, 1 Co at 2.59", "distance_beyond_the_edge's_row_A": -3.28, "height_over_the_edge's_row_A": 1.86, "most_displaced_atom_of_the_slab": "Co, by 0.12 Å", "adatom's_Bader_charge_e": -0.05, "adatom's_Hirshfeld_moment_muB_along_the_top_layer's": 0.96, "change_in_the_work_function_eV": -0.21, "adatom's_rough_share_of_the_motion_along_the_path": 0.94, "atoms_around_the_adatom_A": "Ni 0.00 0.00 0.00; Co -0.52 1.61 -1.51; Co 0.84 -0.66 -2.01; Co -1.68 -0.59 -1.87; Co 2.01 1.48 -1.45; Co -3.00 1.51 -1.51; Co -0.45 -2.73 -2.46; Co 0.78 3.64 -1.06; Co 0.79 1.26 -3.58; Co 3.33 -0.60 -1.98; Co -0.46 -0.86 -4.05; Co -1.72 1.26 -3.59; Co -1.75 3.66 -1.07"}, "site at the brink": {"energy_over_the_terrace_site_eV": -0.02, "nearest_neighbours_A": "1 Co at 2.30, 1 Co at 2.32, 1 Co at 2.33", "distance_beyond_the_edge's_row_A": -0.69, "height_over_the_edge's_row_A": 1.8, "most_displaced_atom_of_the_slab": "Co, by 0.07 Å", "adatom's_Bader_charge_e": -0.11, "adatom's_Hirshfeld_moment_muB_along_the_top_layer's": 0.93, "change_in_the_work_function_eV": -0.16, "atoms_around_the_adatom_A": "Ni 0.00 0.00 0.00; Co -0.01 -1.07 -2.04; Co 1.31 1.12 -1.56; Co -1.32 1.11 -1.56; Co 2.50 -1.00 -2.02; Co -2.52 -1.00 -2.03; Co -0.01 0.86 -3.62"}, "saddle of the descent by a hop": {"energy_over_the_terrace_site_eV": 0.597, "nearest_neighbours_A": "2 Co at 2.25", "distance_beyond_the_edge's_row_A": 0.99, "height_over_the_edge's_row_A": 1.57, "most_displaced_atom_of_the_slab": "Co, by 0.05 Å", "adatom's_Bader_charge_e": -0.06, "adatom's_Hirshfeld_moment_muB_along_the_top_layer's": 0.98, "change_in_the_work_function_eV": -0.14, "adatom's_rough_share_of_the_motion_along_the_path": 0.96, "atoms_around_the_adatom_A": "Ni 0.00 0.00 0.00; Co 1.29 -0.64 -1.73; Co -1.30 -0.64 -1.73; Co 0.00 -2.70 -2.16; Co 1.26 1.30 -3.23; Co -1.26 1.30 -3.23; Co 0.00 -0.83 -3.79"}, "saddle of the descent by exchange": {"energy_over_the_terrace_site_eV": 0.414, "nearest_neighbours_A": "1 Co at 2.27, 1 Co at 2.34, 1 Co at 2.39, 1 Co at 2.58", "distance_beyond_the_edge's_row_A": -0.57, "height_over_the_edge's_row_A": 1.23, "most_displaced_atom_of_the_slab": "Co, by 1.29 Å, with its neighbours 1 Co at 2.20, 1 Ni at 2.27, 1 Co at 2.33, 2 Co at 2.57 Å", "adatom's_Bader_charge_e": -0.15, "adatom's_Hirshfeld_moment_muB_along_the_top_layer's": 0.88, "change_in_the_work_function_eV": -0.04, "adatom's_rough_share_of_the_motion_along_the_path": 0.35, "atoms_around_the_adatom_A": "Ni 0.00 0.00 0.00; Co -0.77 1.94 -0.91; Co 1.16 -1.36 -1.52; Co -1.39 -1.28 -1.47; Co 2.25 0.77 -1.01; Co -2.77 0.75 -1.00; Co 1.09 0.61 -3.05; Co -1.37 0.63 -3.03; Co -0.13 -1.50 -3.59; Co -0.13 -3.39 -2.00; Co -0.02 2.83 -2.78; Co 3.63 -1.31 -1.52"}, "site at the step's foot": {"energy_over_the_terrace_site_eV": -0.742, "nearest_neighbours_A": "2 Co at 2.38, 2 Co at 2.45, 1 Co at 2.47", "distance_beyond_the_edge's_row_A": 2.14, "height_over_the_edge's_row_A": -0.02, "most_displaced_atom_of_the_slab": "Co, by 0.04 Å", "adatom's_Bader_charge_e": -0.09, "adatom's_Hirshfeld_moment_muB_along_the_top_layer's": 0.86, "change_in_the_work_function_eV": -0.05, "atoms_around_the_adatom_A": "Ni 0.00 0.00 0.00; Co 1.30 -0.18 -1.98; Co -1.30 -0.18 -1.98; Co 1.26 -2.05 -0.45; Co -1.27 -2.05 -0.45; Co 0.00 1.94 -1.53; Co 0.00 -2.31 -2.51; Co 2.51 1.94 -1.55; Co -2.51 1.94 -1.55; Co 0.00 0.97 -3.80"}, "saddle along the step's foot": {"energy_over_the_terrace_site_eV": -0.303, "nearest_neighbours_A": "1 Co at 2.25, 1 Co at 2.44, 2 Co at 2.49", "distance_beyond_the_edge's_row_A": 2.54, "height_over_the_edge's_row_A": -0.07, "most_displaced_atom_of_the_slab": "Co, by 0.17 Å", "adatom's_Bader_charge_e": -0.05, "adatom's_Hirshfeld_moment_muB_along_the_top_layer's": 0.83, "change_in_the_work_function_eV": -0.07, "adatom's_rough_share_of_the_motion_along_the_path": 0.9, "atoms_around_the_adatom_A": "Ni 0.00 0.00 0.00; Co 0.00 -0.59 -2.18; Co 0.00 -2.38 -0.52; Co 1.25 1.52 -1.53; Co -1.25 1.52 -1.53; Co 2.50 -0.57 -1.97; Co -2.50 -0.57 -1.97; Co 2.51 -2.49 -0.48; Co -2.51 -2.49 -0.48; Co 0.00 3.63 -1.12; Co 1.26 -2.71 -2.56; Co -1.26 -2.71 -2.56; Co 1.27 0.57 -3.86; Co -1.27 0.57 -3.86"}}, "clean_surface": {"work_function_eV": {"RPBE": 4.43, "r²SCAN+rVV10": 4.72}, "largest_Hirshfeld_moment_of_an_atom_muB": {"RPBE": 1.9, "r²SCAN+rVV10": 2.0}}, "free_atom": {"moment_muB": {"RPBE": 2.0, "r²SCAN+rVV10": 2.0}}, "run_times": ["r²SCAN+rVV10 relaxation of a bulk metal in the DFT code (2 atoms): 14 s on 8 vCPUs (AMD EPYC).", "r²SCAN+rVV10 relaxation of a clean slab (108 atoms): 966 s on 16 vCPUs (AMD EPYC).", "RPBE relaxation of a bulk metal in the DFT code (2 atoms): 13 s on 8 vCPUs (AMD EPYC).", "RPBE relaxation of a clean slab, 2 runs (108 atoms): 85 to 356 s each on 16 vCPUs (AMD EPYC).", "search for sites and paths on the learned potential PET-OMat-S v1.0.0 (109 atoms): 325 s on 8 vCPUs (AMD EPYC).", "RPBE single points that steer the search in the DFT code, 6 runs (109 atoms): 230 to 774 s each on 16 vCPUs (AMD EPYC, Intel Xeon).", "search for sites and paths on the learned potential PET-OMat-S v1.0.0, corrected to the DFT points so far, 4 runs (109 atoms): 157 to 302 s each on 8 vCPUs (AMD EPYC, Intel Xeon).", "RPBE points that settle a minimum, and its search for lower states, in the DFT code, 4 runs (109 atoms): 432 to 1,554 s each on 16 vCPUs (AMD EPYC, Intel Xeon).", "RPBE points that settle a saddle, and its search for lower states, in the DFT code, 4 runs (109 atoms): 629 to 754 s each on 16 vCPUs (AMD EPYC, Intel Xeon).", "RPBE single point of a clean slab, with the search for lower states, in the DFT code (108 atoms): 339 s on 16 vCPUs (AMD EPYC).", "RPBE states of a free atom in the DFT code (1 atoms): 18 s on 8 vCPUs (AMD EPYC).", "RPBE single points for the adatom's vibrations in the DFT code, 6 runs (109 atoms): 626 to 1,230 s each on 16 vCPUs (AMD EPYC, AMD EPYC 9755, Intel Xeon 6975P-C).", "r²SCAN+rVV10 single point of a clean slab, with the search for lower states, in the DFT code (108 atoms): 1,022 s on 16 vCPUs (AMD EPYC).", "r²SCAN+rVV10 states of a free atom in the DFT code (1 atoms): 150 s on 8 vCPUs (AMD EPYC).", "r²SCAN+rVV10 points that settle a minimum, and its search for lower states, in the DFT code, 3 runs (109 atoms): 813 to 1,084 s each on 32 vCPUs (AMD EPYC, Intel Xeon).", "r²SCAN+rVV10 points that settle a saddle, and its search for lower states, in the DFT code, 4 runs (109 atoms): 1,081 to 1,926 s each on 32 vCPUs (AMD EPYC, Intel Xeon)."]}